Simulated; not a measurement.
{"material": "amorphous SiO₂/largely crystalline HfO₂ with an oxide layer of 75% B and 25% Tm", "family": "dipole layers between amorphous silica and largely crystalline hafnia", "design": {"dopant": "Tm", "codopant": "B", "share": 75}, "added_cations_1e14_per_cm2": {"B": 5.44, "Tm": 1.81}, "method": "Learned potentials made this structure. NEP89 quenched the two films, and PET-MAD relaxed them, and then, with every mass set to 25 u, melted the middle of the stack at 5000 K, held it at 3200 K for 4.5 ps, cooled it to 1400 K in 9 ps and then to 100 K, and relaxed it. r²SCAN in our DFT code at 500 eV (PAW, Γ point, dipole correction) then relaxed it for up to 12 steps, towards 0.12 eV/Å. Atoms tagged 0 stayed where the potentials put them, and those tagged 2 moved as one body. The undoped stacks' and crystalline oxides' values were calculated beforehand in our DFT code, with the same PAW files. A threshold shift is the vacuum step of a blank, which is the same stack with a layer of HfO₂, less this stack's. The learned potential is poor for open 4f shells, so it melted Lu in place of Tm, and only the DFT relaxation tells the two apart. There Tm is trivalent, with its 4f electrons held in the core, so their levels are left out of the gap.", "check_against_measurements": "This method missed its check: for six elements, differences between mean shifts were 0.32 V off, where 0.25 was allowed and predicting no change gives 0.44. That supports a large change's direction, and not its size. The other quantities are unchecked. No measured shift was compared for B. No measured shift was compared for Tm.", "limits": "There is no silicon channel, gate metal or fixed charge, and the layer was put at the interface by hand. The potentials have no explicit long-range electrostatics. PET-MAD's energies favour large dipoles more than r²SCAN's do, so it probably exaggerates differences between layers. The slab's free faces can set its gap. The melt's height is fixed by an assumed volume for each oxide, which the added thickness mostly repeats.", "note": "This is one small glass. Its step scatters from glass to glass by 0.6 to 1.2 V, depending on the layer, so only the mean of many is a prediction. A state's shares are as our DFT code divides it among the atoms, and another division would give other shares.", "caution": "Some of these results are doubtful; see the notes after them.", "zero_of_the_shifts": "The blank only adds HfO₂ to HfO₂, which should shift nothing, yet its vacuum step lies 0.26 ± 0.05 V from that of the stack with no layer, for an unknown cause. So the zero of these shifts is unsure by about that much, and those from the blank were mostly more negative than the measured ones. This layer's mean shift is negative from the blank and positive from the stack with no layer, so the calculation doesn't show which way it moves a threshold.", "threshold_shift_of_all_cells_V": {"mean": -0.228, "standard_error": 0.086, "cells": 127, "mean_from_the_stack_with_no_layer": 0.036}, "r2SCAN": {"vacuum_step_hafnia_less_silica_eV": -0.494, "slab_gap_eV": 4.494, "highest_filled_state_shares": {"O": 0.95, "Si": 0.0, "Hf": 0.05, "B": 0.0, "Tm": 0.0}, "lowest_empty_state_shares": {"O": 0.51, "Si": 0.05, "Hf": 0.31, "B": 0.02, "Tm": 0.11}, "threshold_shift_V": -1.412, "largest_force_left_eV_per_angstrom": 0.071, "dopants": {"B": {"effective_coordination_number": 2.95, "oxygen_bond_angstrom": 1.373, "share_of_its_oxygens_on_Si": 0.44, "share_of_its_oxygens_on_Hf": 0.5}, "Tm": {"effective_coordination_number": 4.26, "oxygen_bond_angstrom": 2.178, "share_of_its_oxygens_on_Si": 0.75, "share_of_its_oxygens_on_Hf": 0.0}}, "Si_O_Si_bridges": 39, "oxygens_on_one_Si": 18, "O_O_bonds": 0}, "structure_from_the_learned_potentials": {"cell_angstrom": [10.5, 10.5, 29.0], "elements": "O O O O O Si O Si O O O O Si O Si O Si O Si O O O O Si O Si Si Si O Si O O O Si O Si Si O Si Si O O Si O O Si O Si O O O O O O O Si Si O O O O Si O O O O O O Si O O Si O Hf O O O O Hf Hf O O Hf O O Hf O O Hf O Hf O O O O O Hf O Hf O O O O O O O Hf O O O Hf Hf Hf O O Hf O Hf Hf O O O Hf Hf Hf O O O O O O Hf Hf Hf O O Hf O O O O O O Hf B O O O B O O B B O O B B Tm Tm O O O O O", "tags": "00010111010101100110000000010110111000000010110111001100010111111011110112222121121122112121222212112222122121122112121222111122211211121111121211111111111111111111", "positions_angstrom": [[1.98, 3.914, 8.02], [7.871, 2.614, 8.137], [5.545, 5.747, 6.642], [5.554, 4.787, 10.744], [4.013, 0.08, 6.062], [6.749, 3.742, 11.254], [3.389, 3.202, 10.635], [7.62, 7.835, 14.018], [9.98, 6.447, 5.26], [5.286, 6.473, 16.667], [4.756, 4.007, 8.409], [6.332, 0.336, 12.75], [0.583, 4.335, 8.749], [6.51, 9.393, 10.381], [3.684, 8.344, 11.219], [0.914, 9.46, 8.999], [7.845, 2.907, 6.523], [0.881, 5.026, 10.145], [2.041, 10.469, 9.581], [8.814, 4.104, 6.001], [8.344, 1.584, 5.687], [6.611, 7.559, 8.319], [1.002, 4.284, 5.606], [5.262, 9.753, 6.678], [1.362, 9.98, 6.485], [8.335, 0.04, 6.209], [10.143, 5.045, 6.1], [5.879, 5.0, 16.877], [5.351, 8.254, 6.054], [3.296, 4.974, 14.23], [8.925, 1.968, 13.882], [2.798, 0.661, 8.313], [8.997, 8.104, 14.79], [6.316, 9.405, 12.005], [4.869, 0.228, 15.079], [9.176, 7.733, 5.898], [5.084, 4.227, 6.84], [10.095, 8.07, 7.195], [2.203, 3.553, 6.432], [0.196, 9.522, 7.55], [6.27, 3.27, 6.272], [4.989, 9.603, 8.265], [5.64, 1.193, 13.973], [9.394, 0.018, 7.465], [9.312, 1.351, 10.461], [4.806, 3.505, 9.945], [2.123, 1.965, 6.127], [2.544, 7.69, 15.688], [6.484, 4.448, 15.479], [5.969, 2.462, 10.492], [6.756, 10.362, 6.549], [8.835, 9.25, 5.281], [2.674, 7.244, 11.714], [4.838, 8.766, 12.293], [10.26, 2.956, 8.922], [2.582, 0.539, 6.714], [6.294, 7.138, 6.771], [4.519, 7.695, 9.953], [7.734, 7.048, 6.09], [2.622, 6.333, 14.79], [8.192, 3.732, 10.51], [6.357, 4.983, 13.948], [4.788, 5.33, 13.678], [2.921, 0.068, 13.726], [3.021, 9.76, 10.65], [10.331, 5.324, 7.703], [4.632, 2.251, 13.338], [7.555, 8.518, 12.548], [8.804, 2.615, 9.488], [3.334, 3.899, 15.445], [3.7, 4.014, 6.023], [5.71, 8.545, 9.253], [0.069, 0.257, 14.075], [1.783, 7.322, 22.212], [5.28, 0.639, 23.74], [0.032, 0.952, 21.914], [5.279, 3.446, 23.678], [1.175, 8.442, 15.451], [8.783, 2.072, 22.208], [3.355, 3.795, 19.538], [1.636, 10.342, 19.386], [1.78, 0.639, 23.735], [1.464, 6.009, 18.411], [6.826, 1.791, 14.896], [5.284, 8.699, 23.686], [5.284, 7.323, 22.217], [2.65, 7.262, 17.274], [3.643, 5.793, 19.185], [3.533, 9.988, 23.312], [1.518, 4.695, 19.959], [0.034, 9.99, 23.31], [7.318, 6.262, 13.819], [3.532, 0.954, 21.92], [8.783, 5.887, 23.737], [5.278, 5.886, 23.74], [7.036, 8.731, 21.735], [5.293, 0.789, 18.497], [0.032, 6.206, 21.918], [10.372, 3.5, 19.512], [5.487, 7.564, 20.107], [1.781, 5.886, 23.733], [3.532, 6.206, 21.917], [1.779, 3.446, 23.673], [7.032, 6.207, 21.925], [10.268, 4.95, 17.987], [3.526, 3.476, 21.723], [0.03, 4.735, 23.302], [5.697, 10.409, 20.093], [0.032, 8.726, 21.732], [4.677, 3.944, 17.406], [8.708, 6.249, 18.546], [3.528, 4.736, 23.304], [5.281, 2.072, 22.211], [8.699, 2.23, 20.063], [10.215, 2.197, 18.033], [7.034, 9.989, 23.316], [6.951, 2.032, 18.151], [1.781, 2.071, 22.204], [7.073, 8.921, 19.625], [1.786, 8.697, 23.681], [8.781, 3.448, 23.676], [0.027, 3.477, 21.719], [10.088, 9.529, 15.563], [5.809, 8.435, 16.7], [0.06, 9.008, 19.443], [8.796, 10.087, 19.672], [7.03, 3.48, 21.725], [7.032, 0.957, 21.926], [8.784, 8.698, 23.689], [0.256, 1.847, 12.366], [1.29, 1.108, 10.502], [7.03, 4.737, 23.309], [7.123, 3.443, 19.611], [3.701, 7.849, 19.35], [8.726, 7.554, 20.101], [8.787, 0.64, 23.737], [8.757, 0.92, 18.065], [8.694, 4.769, 19.926], [5.193, 2.749, 19.958], [8.695, 0.752, 15.931], [1.751, 2.194, 20.007], [3.541, 8.73, 21.73], [10.415, 7.387, 18.198], [8.784, 7.325, 22.218], [10.056, 1.333, 13.492], [3.73, 8.762, 15.307], [1.732, 7.564, 19.959], [6.785, 10.04, 17.722], [0.052, 1.418, 11.056], [4.399, 9.211, 18.031], [2.374, 4.086, 17.626], [8.148, 1.505, 14.931], [3.417, 3.977, 16.78], [3.317, 1.426, 18.525], [10.096, 9.869, 17.554], [2.205, 1.061, 19.261], [3.739, 10.034, 14.628], [2.587, 5.242, 11.191], [2.776, 1.916, 12.542], [7.002, 4.898, 18.057], [2.451, 4.227, 13.053], [6.49, 8.551, 14.899], [7.315, 7.638, 17.91], [6.919, 3.927, 12.839]]}, "structure_after_r2SCAN": {"cell_angstrom": [10.5, 10.5, 29.0], "elements": "O O O O O Si O Si O O O O Si O Si O Si O Si O O O O Si O Si Si Si O Si O O O Si O Si Si O Si Si O O Si O O Si O Si O O O O O O O Si Si O O O O Si O O O O O O Si O O Si O Hf O O O O Hf Hf O O Hf O O Hf O O Hf O Hf O O O O O Hf O Hf O O O O O O O Hf O O O Hf Hf Hf O O Hf O Hf Hf O O O Hf Hf Hf O O O O O O Hf Hf Hf O O Hf O O O O O O Hf B O O O B O O B B O O B B Tm Tm O O O O O", "tags": "00010111010101100110000000010110111000000010110111001100010111111011110112222121121122112121222212112222122121122112121222111122211211121111121211111111111111111111", "positions_angstrom": [[1.98, 3.914, 8.02], [7.871, 2.614, 8.137], [5.545, 5.747, 6.642], [5.588, 4.763, 10.712], [4.013, 0.08, 6.062], [6.726, 3.669, 11.245], [3.365, 3.232, 10.616], [7.451, 7.697, 13.986], [9.98, 6.447, 5.26], [4.958, 6.394, 16.561], [4.756, 4.007, 8.409], [6.323, 0.296, 12.741], [0.583, 4.335, 8.749], [6.5, 9.37, 10.38], [3.655, 8.36, 11.207], [0.914, 9.46, 8.999], [7.845, 2.907, 6.523], [0.866, 5.045, 10.132], [2.034, 10.475, 9.576], [8.814, 4.104, 6.001], [8.344, 1.584, 5.687], [6.611, 7.559, 8.319], [1.002, 4.284, 5.606], [5.262, 9.753, 6.678], [1.362, 9.98, 6.485], [8.335, 0.04, 6.209], [10.143, 5.045, 6.1], [5.548, 4.926, 16.809], [5.351, 8.254, 6.054], [3.067, 4.896, 14.171], [8.782, 1.929, 13.855], [2.798, 0.661, 8.313], [8.806, 7.866, 14.822], [6.296, 9.364, 12.001], [4.722, 0.117, 14.982], [9.176, 7.733, 5.898], [5.084, 4.227, 6.84], [10.095, 8.07, 7.195], [2.203, 3.553, 6.432], [0.196, 9.522, 7.55], [6.27, 3.27, 6.272], [4.989, 9.603, 8.265], [5.517, 1.114, 13.919], [9.394, 0.018, 7.465], [9.288, 1.262, 10.372], [4.791, 3.499, 9.938], [2.123, 1.965, 6.127], [2.318, 7.623, 15.619], [6.181, 4.369, 15.422], [5.927, 2.422, 10.461], [6.756, 10.362, 6.549], [8.835, 9.25, 5.281], [2.621, 7.284, 11.695], [4.8, 8.766, 12.284], [10.26, 2.956, 8.922], [2.582, 0.539, 6.714], [6.294, 7.138, 6.771], [4.489, 7.697, 9.941], [7.734, 7.048, 6.09], [2.413, 6.265, 14.716], [8.196, 3.643, 10.557], [6.122, 4.874, 13.884], [4.551, 5.212, 13.554], [2.708, 0.031, 13.705], [3.024, 9.788, 10.637], [10.331, 5.324, 7.703], [4.498, 2.139, 13.252], [7.501, 8.433, 12.537], [8.806, 2.58, 9.476], [3.088, 3.796, 15.349], [3.7, 4.014, 6.023], [5.698, 8.534, 9.252], [-0.293, 0.014, 13.887], [1.44, 7.196, 22.097], [4.937, 0.513, 23.625], [-0.311, 0.827, 21.799], [4.936, 3.32, 23.563], [0.977, 8.415, 15.369], [8.44, 1.946, 22.092], [3.028, 3.68, 19.444], [1.324, 10.213, 19.28], [1.437, 0.514, 23.62], [1.138, 5.888, 18.306], [6.656, 1.765, 14.855], [4.941, 8.573, 23.571], [4.94, 7.197, 22.102], [2.364, 7.174, 17.195], [3.305, 5.669, 19.095], [3.19, 9.862, 23.196], [1.184, 4.575, 19.845], [-0.309, 9.864, 23.195], [7.07, 6.154, 13.722], [3.189, 0.828, 21.805], [8.44, 5.761, 23.622], [4.935, 5.76, 23.625], [6.693, 8.605, 21.62], [4.966, 0.688, 18.398], [-0.311, 6.08, 21.803], [10.042, 3.38, 19.396], [5.149, 7.448, 19.986], [1.438, 5.76, 23.618], [3.189, 6.08, 21.802], [1.436, 3.32, 23.558], [6.689, 6.081, 21.81], [9.946, 4.825, 17.883], [3.183, 3.35, 21.608], [-0.313, 4.609, 23.187], [5.371, 10.304, 19.983], [-0.311, 8.6, 21.617], [4.362, 3.855, 17.332], [8.385, 6.13, 18.442], [3.185, 4.61, 23.189], [4.938, 1.946, 22.096], [8.36, 2.104, 19.947], [9.901, 2.061, 17.934], [6.691, 9.863, 23.201], [6.637, 1.93, 18.039], [1.438, 1.945, 22.089], [6.736, 8.801, 19.521], [1.442, 8.571, 23.566], [8.438, 3.322, 23.561], [-0.316, 3.351, 21.604], [9.823, 9.392, 15.501], [5.531, 8.361, 16.584], [-0.262, 8.879, 19.348], [8.466, 9.956, 19.582], [6.687, 3.354, 21.61], [6.689, 0.831, 21.811], [8.441, 8.572, 23.574], [0.117, 1.736, 12.346], [1.26, 1.102, 10.497], [6.687, 4.611, 23.194], [6.792, 3.326, 19.502], [3.37, 7.742, 19.228], [8.387, 7.423, 19.991], [8.444, 0.514, 23.622], [8.435, 0.794, 17.992], [8.369, 4.641, 19.813], [4.859, 2.615, 19.844], [8.468, 0.623, 15.837], [1.427, 2.069, 19.886], [3.198, 8.604, 21.615], [10.093, 7.266, 18.089], [8.44, 7.2, 22.102], [9.835, 1.196, 13.416], [3.526, 8.681, 15.228], [1.401, 7.446, 19.851], [6.484, 9.944, 17.62], [-0.01, 1.342, 11.027], [4.112, 9.107, 17.933], [2.047, 3.973, 17.496], [7.972, 1.443, 14.869], [3.115, 3.873, 16.693], [2.982, 1.303, 18.392], [9.793, 9.745, 17.483], [1.876, 0.938, 19.139], [3.553, 9.963, 14.56], [2.572, 5.263, 11.187], [2.619, 1.887, 12.498], [6.653, 4.815, 17.991], [2.238, 4.156, 12.983], [6.311, 8.446, 14.817], [7.004, 7.532, 17.797], [6.767, 3.797, 12.84]]}, "notes_on_the_results": {"known_limit": "Where our DFT code holds a lanthanide's 4f shell in the core, it uses pslibrary's PAW files with an added f projector. That projector was set by agreement with VASP, so a repeat in VASP isn't wholly independent. "}, "run_times": ["melt and quench of 2 cells with the learned potential PET-MAD, 64 runs (164 atoms): 2,099 to 4,952 s each on 4 vCPUs (AMD EPYC, Intel Xeon).", "r²SCAN relaxation in our DFT code, 128 runs (164 atoms): 104 to 811 s each on 16 vCPUs (AMD EPYC, Intel Xeon).", "HSE06 single point in our DFT code, 4 runs (164 atoms): 453 to 1,046 s each on 16 vCPUs (AMD EPYC, Intel Xeon)."]}